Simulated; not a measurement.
{"formula": "ZnSbBO5", "space_group": "C2/c", "property": "band gap", "method": {"name": "HSE06, without phonons or spin–orbit coupling, but for the values that name the coupling", "program": "dft", "known_error": "In our tests on crystals other than halides to which it gave 4 to 6 eV, HSE06 missed 14 measured band gaps by 0.4 eV on average, nearly always too narrow, and 28 edges of absorption by as much, either way."}, "notes": ["The change that spin–orbit coupling makes to the gap is from HSE06 made self-consistent with it."], "structure": {"cell": {"a": 6.552, "b": 7.883, "c": 7.088, "beta": 116.46}, "sites": [["Zn", "4e", 0, 0.3478, 0.25], ["Sb", "4a", 0, 0, 0], ["B", "4e", 0, 0.6785, 0.25], ["O", "4e", 0, 0.107, 0.25], ["O", "8f", 0.1009, 0.2198, 0.64], ["O", "8f", 0.172, 0.4455, 0.9002]], "relaxed_in": "r²SCAN", "starting_structure": "a calculated one from the Alexandria database"}, "values": {"band_gap_eV": 4.4, "gap_type": "direct", "valence_top_at": "Γ", "conduction_bottom_at": "Γ", "least_direct_gap_eV": 4.4, "band_gap_with_spin_orbit_eV": 4.4, "least_direct_gap_with_spin_orbit_eV": 4.4}, "ground_state": {"method": "r²SCAN", "program": "dft", "energy_above_hull_meV_per_atom": 87, "band_gap_eV": 3.22, "band_gap_with_spin_orbit_eV": 3.23, "magnetic_order": "none"}, "run_times": {"this_property": ["HSE06 single point with band energies (16 atoms, 45 k-points, bands at 4 k-points): 17 s on 16 vCPUs (Intel Xeon).", "HSE06 single point (16 atoms, 30 k-points): 10 s on 16 vCPUs (Intel Xeon).", "HSE06+SOC single point (16 atoms, 30 k-points): 2.0 min on 16 vCPUs (Intel Xeon).", "Together these used 39 vCPU-minutes."]}}